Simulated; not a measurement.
{"material": "amorphous Si₀.₆Sr₀.₄O₀.₉₇N₀.₄₂ on 4H-SiC", "family": "amorphous insulators on GaN and silicon carbide", "design": {"channel": "4H-SiC", "host": "Si", "guest": "Sr", "share": 0.4, "nitrogen": 0.3}, "what": "one cell of amorphous Si₀.₆Sr₀.₄O₀.₉₇N₀.₄₂", "formula": "Sr19N20O47Si29", "method": "Quenched from the melt with the learned potential PET-MAD, which also gave the vibrations, and relaxed with its cell in r²SCAN (our DFT code). The gap with vibrations is from one snapshot, so its difference from the gap at rest is noisy. A gap is at Γ. It passes over one filled level for every 20 anions, and up to as many empty ones that are spread over fewer than ten atoms. The optical permittivity is from r²SCAN in VASP.", "check_against_measurements": {"summary": "Barriers for holes were compared with 18 photoemission values from three groups, mostly of simple oxides on GaN. A change of insulator within one group's values was 0.63 eV off, against 1.03 eV for predicting no change, but among the metal oxides alone it was hardly better than predicting no change. Barriers for electrons failed the same check (1.6 eV off, no better than no change), and oxynitrides, the interface's own dipole and the other properties are unchecked.", "properties": {"barrier for holes": {"bar": "missed, with an error in a change of 0.63 eV, where 0.5 was allowed and predicting no change gives 1.03", "least_change_taken_as_resolved": "0.65 eV"}}, "failed": {"barrier for electrons": "an error in a change of 1.63 eV, against a bar of 0.50 and 1.60 for predicting no change"}}, "known_limit": "Against 12 measured cases on GaN and SiC, ten of this method's conduction edges were within about 0.8 eV, as often high as low. MgO's was about 3 eV too low, and that of an oxide of Al and Ti 1.5 eV too high. So a change in the barrier for electrons between insulators was no better than predicting none.", "caveats": ["By our own rule, a cell is partly crystallised if its cations' strongest Bragg peak is over half a perfect crystal's. Glassy ones have 0.15 to 0.4 of it, and some lie between.", "The hybrid's gaps of these glasses can miss those of real films by about 2 eV either way. Silica's is 9.9 eV against a measured 8.9 (Afanas'ev and Stesmans, 2000), and MgO's barriers on GaN are 2.3 eV for holes and 0.1 for electrons, against a measured 1.2 and 2.8 (Supardan and colleagues, 2019)."], "quench_ps": 13.8, "partly_crystallised": false, "density_g_cm3": 3.219, "optical_permittivity_zz": 2.75, "gap_ev": {"r2scan": 3.698, "hse06": 4.558, "dielectric_dependent_pbe0": 6.247, "dielectric_dependent_pbe0_with_vibrations": 6.074}, "cations": {"Si": {"anions_around": 3.966, "median_bond_angstrom": 1.678}, "Sr": {"anions_around": 6.105, "median_bond_angstrom": 2.591}}, "largest_force_left_ev_angstrom": 0.039, "structure_from_learned_potential": {"lattice_angstrom": [[12.26, 0.0, 0.0], [0.0, 12.26, 0.0], [0.0, 0.0, 12.26]], "sites_fractional": [["N", 0.73, 0.2687, 0.0599], ["Sr", 0.9727, 0.0129, 0.9805], ["Sr", 0.8324, 0.4857, 0.7277], ["O", 0.2378, 0.3414, 0.2589], ["Sr", 0.0591, 0.9943, 0.3574], ["N", 0.5656, 0.2384, 0.4618], ["Sr", 0.4961, 0.8475, 0.5463], ["Si", 0.9356, 0.406, 0.2722], ["O", 0.8995, 0.6504, 0.8076], ["N", 0.8352, 0.3247, 0.2192], ["N", 0.7304, 0.0643, 0.5133], ["O", 0.8618, 0.9099, 0.6052], ["O", 0.1953, 0.5352, 0.6253], ["O", 0.9603, 0.4878, 0.9439], ["N", 0.9661, 0.2792, 0.0391], ["Sr", 0.052, 0.2412, 0.6118], ["Sr", 0.4644, 0.318, 0.2686], ["O", 0.8715, 0.1017, 0.1322], ["O", 0.1516, 0.8303, 0.6424], ["Sr", 0.0917, 0.6927, 0.1627], ["Si", 0.7234, 0.3768, 0.1498], ["Si", 0.1715, 0.9474, 0.5882], ["Si", 0.8409, 0.7679, 0.0506], ["Sr", 0.2591, 0.4872, 0.4168], ["Si", 0.786, 0.1597, 0.6055], ["O", 0.5034, 0.0421, 0.552], ["Si", 0.7235, 0.6972, 0.4784], ["Si", 0.3395, 0.0021, 0.7488], ["Si", 0.0022, 0.4193, 0.0479], ["O", 0.5861, 0.1112, 0.1357], ["N", 0.399, 0.8802, 0.7415], ["O", 0.3689, 0.3283, 0.4422], ["O", 0.2162, 0.544, 0.2026], ["O", 0.1065, 0.6241, 0.8785], ["N", 0.5363, 0.8015, 0.9091], ["Si", 0.9785, 0.6227, 0.9103], ["O", 0.8214, 0.8916, 0.0059], ["O", 0.0187, 0.4313, 0.692], ["O", 0.6928, 0.5036, 0.8648], ["Sr", 0.1335, 0.8104, 0.8366], ["N", 0.2435, 0.0374, 0.663], ["Si", 0.8955, 0.5851, 0.4566], ["N", 0.7308, 0.6973, 0.9958], ["O", 0.1826, 0.2542, 0.7697], ["Si", 0.62, 0.1887, 0.0345], ["N", 0.8879, 0.4818, 0.3706], ["N", 0.956, 0.7064, 0.0163], ["O", 0.2166, 0.9495, 0.4649], ["Sr", 0.3266, 0.1369, 0.505], ["Si", 0.3948, 0.3098, 0.0255], ["Si", 0.5943, 0.7391, 0.0145], ["Si", 0.1437, 0.249, 0.2891], ["N", 0.8422, 0.6999, 0.3945], ["O", 0.3459, 0.6844, 0.8299], ["O", 0.8366, 0.2736, 0.5665], ["Sr", 0.3981, 0.6249, 0.1519], ["O", 0.5321, 0.4552, 0.5068], ["Si", 0.8859, 0.8065, 0.3167], ["Si", 0.2488, 0.1207, 0.0898], ["O", 0.0316, 0.3171, 0.2931], ["O", 0.1047, 0.3926, 0.4989], ["Sr", 0.6923, 0.6266, 0.232], ["Sr", 0.1929, 0.4575, 0.8161], ["N", 0.6208, 0.6356, 0.415], ["O", 0.4411, 0.5357, 0.3262], ["Si", 0.5023, 0.5734, 0.4388], ["Si", 0.9456, 0.9873, 0.6703], ["O", 0.1606, 0.1727, 0.3918], ["O", 0.0061, 0.5866, 0.5303], ["O", 0.3368, 0.3043, 0.9048], ["O", 0.6228, 0.1167, 0.9257], ["O", 0.661, 0.1793, 0.6575], ["Sr", 0.5288, 0.2387, 0.7971], ["O", 0.1246, 0.895, 0.0235], ["Si", 0.7771, 0.9289, 0.4962], ["O", 0.2935, 0.998, 0.1084], ["Sr", 0.2907, 0.6948, 0.6441], ["O", 0.4172, 0.6491, 0.508], ["O", 0.0457, 0.013, 0.5842], ["Sr", 0.7266, 0.9738, 0.1871], ["O", 0.5249, 0.2876, 0.0103], ["O", 0.9691, 0.9379, 0.789], ["O", 0.8267, 0.7813, 0.1894], ["Sr", 0.7841, 0.8088, 0.8022], ["N", 0.8369, 0.9245, 0.3693], ["Si", 0.1017, 0.2456, 0.0526], ["O", 0.3239, 0.8639, 0.947], ["N", 0.142, 0.1703, 0.1688], ["Si", 0.6875, 0.5607, 0.9789], ["N", 0.1406, 0.383, 0.0533], ["Si", 0.6016, 0.1276, 0.5364], ["O", 0.0145, 0.8117, 0.2941], ["O", 0.7905, 0.5912, 0.5502], ["O", 0.6328, 0.4082, 0.2377], ["O", 0.5782, 0.7954, 0.1325], ["O", 0.8824, 0.1062, 0.6845], ["Si", 0.0786, 0.4859, 0.587], ["Si", 0.2602, 0.1965, 0.8564], ["Si", 0.4762, 0.3311, 0.5213], ["Si", 0.4094, 0.7961, 0.8547], ["O", 0.5635, 0.6015, 0.0279], ["Si", 0.8551, 0.2294, 0.1145], ["N", 0.3613, 0.0997, 0.8423], ["N", 0.1785, 0.1579, 0.9707], ["Sr", 0.4867, 0.99, 0.9971], ["O", 0.2712, 0.78, 0.1405], ["O", 0.3579, 0.1972, 0.0963], ["O", 0.4392, 0.298, 0.6413], ["Sr", 0.7193, 0.3778, 0.4312], ["Si", 0.2382, 0.4268, 0.1492], ["O", 0.7443, 0.4908, 0.0802], ["N", 0.3651, 0.4194, 0.0977], ["Si", 0.2494, 0.8776, 0.0585], ["N", 0.6919, 0.8218, 0.5287], ["O", 0.9755, 0.4806, 0.1633]]}, "structure_after_r2scan": {"lattice_angstrom": [[12.872, 0.126, -0.104], [0.126, 11.685, -0.055], [-0.104, -0.055, 12.045]], "sites_fractional": [["N", 0.7348, 0.2477, 0.076], ["Sr", 0.9602, 0.9649, 0.9855], ["Sr", 0.8569, 0.447, 0.746], ["O", 0.2354, 0.3518, 0.2514], ["Sr", 0.9982, 0.0085, 0.3483], ["N", 0.562, 0.2265, 0.469], ["Sr", 0.5315, 0.8146, 0.5897], ["Si", 0.9434, 0.3946, 0.2876], ["O", 0.9223, 0.6405, 0.8077], ["N", 0.8489, 0.3142, 0.2253], ["N", 0.7326, 0.0729, 0.5184], ["O", 0.9065, 0.9506, 0.5504], ["O", 0.1373, 0.5983, 0.7075], ["O", 0.9357, 0.4887, 0.9642], ["N", 0.9716, 0.2702, 0.0437], ["Sr", 0.1449, 0.2652, 0.5909], ["Sr", 0.4928, 0.2972, 0.27], ["O", 0.889, 0.0831, 0.1441], ["O", 0.1527, 0.8517, 0.6416], ["Sr", 0.088, 0.7061, 0.1501], ["Si", 0.7351, 0.365, 0.1658], ["Si", 0.1574, 0.9721, 0.5799], ["Si", 0.8083, 0.7652, 0.0451], ["Sr", 0.2893, 0.5006, 0.3902], ["Si", 0.7582, 0.1558, 0.6376], ["O", 0.5182, 0.0051, 0.5247], ["Si", 0.7365, 0.6969, 0.4939], ["Si", 0.3306, 0.9963, 0.7253], ["Si", 0.9974, 0.4182, 0.0608], ["O", 0.5744, 0.1146, 0.1439], ["N", 0.3789, 0.8631, 0.7259], ["O", 0.3778, 0.3205, 0.4349], ["O", 0.2168, 0.5617, 0.2011], ["O", 0.0957, 0.618, 0.9463], ["N", 0.5314, 0.7767, 0.868], ["Si", 0.97, 0.623, 0.932], ["O", 0.7808, 0.8951, 0.0045], ["O", 0.0197, 0.4162, 0.6584], ["O", 0.6961, 0.4575, 0.8686], ["Sr", 0.0958, 0.7771, 0.8065], ["N", 0.265, 0.0484, 0.6167], ["Si", 0.8976, 0.5778, 0.4673], ["N", 0.7189, 0.6804, 0.9747], ["O", 0.2171, 0.2867, 0.7695], ["Si", 0.613, 0.196, 0.0451], ["N", 0.901, 0.4536, 0.4015], ["N", 0.931, 0.7322, 0.0153], ["O", 0.1471, 0.9623, 0.4482], ["Sr", 0.3503, 0.0944, 0.4479], ["Si", 0.4024, 0.318, 0.0311], ["Si", 0.5849, 0.7197, 0.9825], ["Si", 0.1564, 0.2491, 0.2849], ["N", 0.835, 0.6862, 0.393], ["O", 0.3421, 0.6554, 0.8133], ["O", 0.7731, 0.2916, 0.6339], ["Sr", 0.3905, 0.645, 0.1294], ["O", 0.5371, 0.4533, 0.4813], ["Si", 0.858, 0.7962, 0.3045], ["Si", 0.2588, 0.1271, 0.082], ["O", 0.04, 0.302, 0.3016], ["O", 0.1737, 0.4778, 0.5308], ["Sr", 0.6498, 0.6256, 0.234], ["Sr", 0.2287, 0.4884, 0.854], ["N", 0.6199, 0.6617, 0.4425], ["O", 0.4716, 0.5688, 0.3049], ["Si", 0.5112, 0.5855, 0.435], ["Si", 0.9458, 0.003, 0.67], ["O", 0.1897, 0.1883, 0.3956], ["O", 0.0014, 0.6107, 0.5377], ["O", 0.3749, 0.2945, 0.9013], ["O", 0.5993, 0.1387, 0.9261], ["O", 0.6338, 0.1393, 0.6753], ["Sr", 0.5657, 0.2997, 0.7977], ["O", 0.1382, 0.89, 0.9872], ["Si", 0.7857, 0.9357, 0.4962], ["O", 0.3031, 0.9976, 0.0846], ["Sr", 0.2758, 0.696, 0.6215], ["O", 0.4164, 0.6451, 0.5032], ["O", 0.0572, 0.0573, 0.6361], ["Sr", 0.7177, 0.9828, 0.1814], ["O", 0.5304, 0.3128, 0.0489], ["O", 0.9482, 0.9176, 0.7751], ["O", 0.7884, 0.7661, 0.184], ["Sr", 0.7922, 0.7907, 0.783], ["N", 0.802, 0.9167, 0.3576], ["Si", 0.1065, 0.245, 0.0474], ["O", 0.3425, 0.8305, 0.9518], ["N", 0.1536, 0.1663, 0.164], ["Si", 0.6846, 0.5354, 0.9759], ["N", 0.13, 0.3919, 0.0547], ["Si", 0.5993, 0.1075, 0.5378], ["O", 0.9754, 0.8184, 0.2689], ["O", 0.7962, 0.5807, 0.56], ["O", 0.6519, 0.396, 0.2591], ["O", 0.5561, 0.7821, 0.0994], ["O", 0.8575, 0.1006, 0.7066], ["Si", 0.081, 0.5237, 0.6106], ["Si", 0.2799, 0.2046, 0.8518], ["Si", 0.4782, 0.3308, 0.5197], ["Si", 0.4011, 0.7742, 0.8372], ["O", 0.5614, 0.5766, 0.006], ["Si", 0.8661, 0.2154, 0.1182], ["N", 0.3484, 0.0816, 0.8331], ["N", 0.1961, 0.1763, 0.9638], ["Sr", 0.4839, 0.9851, 0.9719], ["O", 0.2577, 0.7903, 0.1431], ["O", 0.3645, 0.2032, 0.1033], ["O", 0.4551, 0.334, 0.6478], ["Sr", 0.7223, 0.3737, 0.4557], ["Si", 0.2311, 0.4394, 0.1418], ["O", 0.7377, 0.4834, 0.0917], ["N", 0.3466, 0.4363, 0.0789], ["Si", 0.2527, 0.8737, 0.0399], ["N", 0.733, 0.8223, 0.5682], ["O", 0.9765, 0.4798, 0.1819]]}, "run_times": ["r²SCAN and HSE06 on the channel's crystal in our DFT code (8 atoms): 8 s on 16 vCPUs (Intel Xeon).", "melt, quench and vibrations of the glass with PET-MAD, 6 runs (115 atoms): 3,086 to 3,284 s each on 4 vCPUs (AMD EPYC).", "r²SCAN relaxation of the glass in our DFT code, 6 runs (115 atoms): 226 to 850 s each on 16 vCPUs (AMD EPYC, Intel Xeon).", "levels of the glass in our DFT code, once with HSE06 and twice with dielectric-dependent PBE0, 6 runs (115 atoms): 249 to 459 s each on 16 vCPUs (AMD EPYC, Intel Xeon).", "melt and quench of the insulator on the channel with PET-MAD, 10 runs (286 atoms): 946 to 1,832 s each on 16 vCPUs (AMD EPYC, Intel Xeon).", "r²SCAN relaxation of the stack in our DFT code, 10 runs (382 atoms): 162 to 600 s each on 16 vCPUs (AMD EPYC, Intel Xeon)."]}